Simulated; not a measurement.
{"formula": "Zr6CoS2", "space_group": "Pnnm", "property": "electric field gradients and quadrupole couplings", "method": {"name": "r²SCAN", "program": "dft", "known_error": "In our tests on 74 crystals, 83 quadrupole couplings of various elements lay typically 10% from the measured ones, and within 25% four times in five, though small ones can be far off."}, "notes": ["The gradients are for atoms at rest. Vzz is the tensor's principal value of largest size. A coupling is the size of eQVzz/h, for the isotope's tabulated quadrupole moment Q (Stone, IAEA, INDC(NDS)-0833, 2021). A site's number counts its element's sites in the structure's order."], "caution": "Some of these results are doubtful; see the notes after them.", "values": {"sites": {"Zr1": {"Vzz_1e21_V_per_m2": -6.43, "asymmetry": 0.58, "isotope": "91Zr", "quadrupole_coupling_size_MHz": 27.4, "highest_NQR_line_MHz": 7.76}, "Zr2": {"Vzz_1e21_V_per_m2": 8.57, "asymmetry": 0.23, "isotope": "91Zr", "quadrupole_coupling_size_MHz": 36.5, "highest_NQR_line_MHz": 10.8}, "Zr3": {"Vzz_1e21_V_per_m2": -2.09, "asymmetry": 0.01, "isotope": "91Zr", "quadrupole_coupling_size_MHz": 8.89, "highest_NQR_line_MHz": 2.67}, "Zr4": {"Vzz_1e21_V_per_m2": 3.94, "asymmetry": 0.05, "isotope": "91Zr", "quadrupole_coupling_size_MHz": 16.8, "highest_NQR_line_MHz": 5.03}, "Zr5": {"Vzz_1e21_V_per_m2": -1.54, "asymmetry": 0.4, "isotope": "91Zr", "quadrupole_coupling_size_MHz": 6.56, "highest_NQR_line_MHz": 1.91}, "Zr6": {"Vzz_1e21_V_per_m2": -7.44, "asymmetry": 0.05, "isotope": "91Zr", "quadrupole_coupling_size_MHz": 31.7, "highest_NQR_line_MHz": 9.5}, "Co": {"Vzz_1e21_V_per_m2": 7.98, "asymmetry": 0.42, "Vzz_axis": "along c", "isotope": "59Co", "quadrupole_coupling_size_MHz": 81.0, "highest_NQR_line_MHz": 17.0}, "S1": {"Vzz_1e21_V_per_m2": 1.9, "asymmetry": 0.8, "isotope": "33S", "quadrupole_coupling_size_MHz": 3.19, "highest_NQR_line_MHz": 1.76}, "S2": {"Vzz_1e21_V_per_m2": -2.38, "asymmetry": 0.48, "isotope": "33S", "quadrupole_coupling_size_MHz": 4.0, "highest_NQR_line_MHz": 2.07}}}, "structure": {"cell": {"a": 12.795, "b": 15.513, "c": 3.44}, "sites": [["Zr", "4g", 0.0219, 0.103, 0], ["Zr", "4g", 0.0906, 0.5801, 0], ["Zr", "4g", 0.3047, 0.7044, 0], ["Zr", "4g", 0.3279, 0.4846, 0], ["Zr", "4g", 0.3823, 0.9128, 0], ["Zr", "4g", 0.4131, 0.2517, 0], ["Co", "4g", 0.2598, 0.0924, 0], ["S", "4g", 0.0628, 0.2868, 0], ["S", "4g", 0.1897, 0.8489, 0]], "relaxed_in": "r²SCAN", "starting_structure": "a guess, made by putting other elements into another crystal's structure, and relaxing or resizing it with learned potentials"}, "ground_state": {"method": "r²SCAN", "program": "dft", "energy_above_hull_meV_per_atom": 0, "magnetic_order": "none"}, "notes_on_the_results": {"notes": ["By Löwdin's projections, Co's d orbitals hold 7.88 electrons, and dxy + dx²−y² − (dxz + dyz)/2 − dz² is +0.01, with z along the axis of Vzz. These counts move charge from anions to cations, so they compare only between sites with like neighbours, and to about 0.03 electron. A positive imbalance makes Vzz more positive, but uneven p orbitals, which aren't counted, often outweigh it.", "At Zr1, Zr2, Zr3, Zr4, Zr5, Zr6, S1 and S2, a coarser mesh of k-points may change the gradient by up to a quarter, or by 0.04 × 10²¹ V/m² where it is small.", "Where the asymmetry is near 1, Vzz's sign and axis say little."]}, "run_times": {"this_property": ["r²SCAN single point with electric field gradients, 2 runs (36 atoms): 15 s (72 k-points) and 73 s (156 k-points) on 16 vCPUs.", "r²SCAN single point (36 atoms, 132 k-points): 44 s on 16 vCPUs (AMD EPYC).", "Together these used 35 vCPU-minutes."]}}